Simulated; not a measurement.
{"material": "MoTe₂ on ZnPS₃", "family": "stacked monolayers of unlike semiconductors", "design": {"first": "ZnPS3", "second": "MoTe2"}, "what": "The band offsets of one monolayer on another. The barrier for an electron is the second sheet's conduction edge less the first's, and for a hole the first's valence edge less the second's. Where a sheet's two faces are of different elements, the one named last faces the other sheet. A polar sheet's free structure may be given either way up. No sheet's stability was tested. Structures are Cartesian, in Å.", "method": "The programs are VASP 6.6.1 (our patched build r9) and our DFT code, both without spin polarisation. Each free sheet is relaxed in r²SCAN+rVV10 in VASP, within its structure type, after a rough relaxation in PBEsol. Its band edges against the vacuum are from HSE06 in VASP, plus a shift by spin–orbit coupling. Its r²SCAN edges, which are given for comparison, are also VASP's, without the coupling. For ZnPS₃, the spin–orbit shift is from r²SCAN in VASP. For MoTe₂, the spin–orbit shift is from r²SCAN in VASP. A slightly strained common cell gives the spacing, the binding and the dipole that joining makes, which is added to the offsets. The stack is relaxed in r²SCAN+rVV10 in VASP, with no dipole correction. Its binding and dipole are from single points in r²SCAN+rVV10 in our DFT code, with a dipole correction and without spin–orbit coupling. The common cell stands for a twisted or incommensurate stack, on which the spacing and binding depend. The sheets' mixing of states and screening of each other are left out, as are excitons, and an alloy is one ordered cell. The check against measurements used only VASP, with spin–orbit shifts from r²SCAN, so the steps in our DFT code are untested against measurement.", "check_against_measurements": {"summary": "No barrier for electrons was scored against a measurement in this family. Five between dichalcogenides of Mo, W or Pt were missed by 0.07 eV on average (Baranowski 2017, Li 2021, Catanzaro 2023, Zhao 2024, Zhang 2025). The one that was found for another sheet, from MoS₂ into BN, is converted from two measurements for holes that disagree (Xing 2020, Huberich 2026), and the calculation is 1.3 eV under their mean. The barrier for holes failed its check, mostly through doubtful measurements that it missed by up to 2.8 eV, as from WSe₂ into SnS₂ (Zribi 2019). It was 0.4 to 0.5 eV too small into BN from three dichalcogenides (Ulstrup 2019, Sushko 2020, Magorrian 2022), and 0.4 too large from MoSe₂ into PbI₂ (Xiao 2020). From WS₂ into GaS it is 0.97 eV, against 0.58 for stoichiometric GaS and 0.92 for a sulphur-poor film (Lu 2021). The least change below is a guess from those misses. No binding energy was checked.", "properties": {"barrier for electrons": {"bar": "unchecked", "least_change_taken_as_resolved": "0.6 eV"}}, "failed": {"barrier for holes": "an error in a change of 1.12 eV, against a bar of 0.35 and 1.07 for predicting no change, mostly through three doubtful measurements among nine"}}, "caution": "Some of these results are doubtful; see the notes after them.", "first": {"name": "ZnPS3", "formula": "ZnPS3", "structure_type": "a honeycomb of cations around pairs of P, like FePS₃", "edges_against_the_facing_vacuum_eV": {"r2SCAN": {"valence": -6.322, "conduction": -3.535}, "HSE06": {"valence": -6.744, "conduction": -3.314}, "HSE06_with_spin_orbit_shift": {"valence": -6.748, "conduction": -3.318}}, "edges_in_this_cell's_zone": ["K", "Γ"], "gap_eV": 3.43, "least_direct_gap_eV": 3.683, "vacuum_rise_from_far_to_facing_side_eV": 0.0, "before_relaxing": {"symbols": ["Zn", "P", "S", "Zn", "P", "S", "S", "S", "S", "S"], "cell": [[6.01046, -0.0, 0.0], [-3.00523, 5.205211, 0.0], [0.0, 0.0, 17.233791]], "positions": [[-0.002636, 3.471663, 8.616895], [-0.002636, 0.001522, 7.511393], [1.977072, 0.001522, 7.0], [3.002595, 1.736592, 8.616895], [3.002595, 5.206733, 9.722397], [3.992448, 3.492256, 10.233791], [0.987218, 1.715998, 10.233791], [1.022887, 5.206733, 10.233791], [2.012741, 3.492256, 7.0], [-0.992489, 1.715998, 7.0]]}, "relaxed": {"symbols": ["Zn", "P", "S", "Zn", "P", "S", "S", "S", "S", "S"], "cell": [[5.941912, 0.0, 0.0], [-2.970956, 5.145847, 0.0], [0.0, 0.0, 17.199653]], "positions": [[-0.002606, 3.432069, 8.599826], [5.939306, 0.001505, 7.505527], [1.957733, 0.001505, 6.999999], [2.96835, 1.716787, 8.599826], [5.939306, 0.001505, 9.694125], [3.948519, 3.449649, 10.199653], [0.977563, 1.699208, 10.199653], [3.978968, 0.001505, 10.199653], [1.988181, 3.449649, 6.999999], [4.959137, 1.699208, 6.999999]]}}, "second": {"name": "MoTe2", "formula": "MoTe2", "structure_type": "trigonal prisms, like MoS₂", "edges_against_the_facing_vacuum_eV": {"r2SCAN": {"valence": -5.036, "conduction": -3.867}, "HSE06": {"valence": -5.216, "conduction": -3.713}, "HSE06_with_spin_orbit_shift": {"valence": -5.084, "conduction": -3.716}}, "edges_in_this_cell's_zone": ["K", "K"], "gap_eV": 1.367, "least_direct_gap_eV": 1.367, "vacuum_rise_from_far_to_facing_side_eV": 0.0, "before_relaxing": {"symbols": ["Te", "Mo", "Te"], "cell": [[3.5894, 0.0, 0.0], [-1.7947, 3.108512, 0.0], [0.0, 0.0, 17.58497]], "positions": [[0.0, 2.072341, 7.0], [0.0, 0.0, 8.792485], [0.0, 2.072341, 10.58497]]}, "relaxed": {"symbols": ["Te", "Mo", "Te"], "cell": [[3.542262, 0.0, 0.0], [-1.771131, 3.067689, 0.0], [0.0, 0.0, 17.591053]], "positions": [[-0.0, 2.045126, 7.0], [-0.0, 0.0, 8.795526], [-0.0, 2.045126, 10.591053]]}}, "alignment": "type I, with both carriers lowest in MoTe₂", "barriers_from_first_into_second_eV": {"electron": -0.334, "hole": -1.729}, "stack": {"principal_strains": [[-0.0089, -0.0089], [0.0091, 0.0091]], "spacing_A": 3.693, "rigid_binding_meV_per_A2": 14.86, "rise_of_second_sheet_by_the_dipole_eV": 0.065, "before_relaxing": {"symbols": ["Zn", "P", "S", "Zn", "P", "S", "S", "S", "S", "S", "Zn", "P", "S", "Zn", "P", "S", "S", "S", "S", "S", "Zn", "P", "S", "Zn", "P", "S", "S", "S", "S", "S", "Zn", "P", "S", "Zn", "P", "S", "S", "S", "S", "S", "Zn", "P", "S", "Zn", "P", "S", "S", "S", "S", "S", "Zn", "P", "S", "Zn", "P", "S", "S", "S", "S", "S", "Zn", "P", "S", "Zn", "P", "S", "S", "S", "S", "S", "Te", "Mo", "Te", "Te", "Mo", "Te", "Te", "Mo", "Te", "Te", "Mo", "Te", "Te", "Mo", "Te", "Te", "Mo", "Te", "Te", "Mo", "Te", "Te", "Mo", "Te", "Te", "Mo", "Te", "Te", "Mo", "Te", "Te", "Mo", "Te", "Te", "Mo", "Te", "Te", "Mo", "Te", "Te", "Mo", "Te", "Te", "Mo", "Te", "Te", "Mo", "Te", "Te", "Mo", "Te", "Te", "Mo", "Te", "Te", "Mo", "Te"], "cell": [[15.581223, 0.0, 0.0], [-7.790611, 13.493735, 0.0], [0.0, 0.0, 24.282707]], "positions": [[6.676691, 1.2823, 8.599827], [8.90258, 7.707887, 7.505528], [9.648345, 3.832779, 7.0], [7.789635, 4.495094, 8.599827], [8.90258, 7.707887, 9.694126], [5.919519, 5.124481, 10.199654], [8.179627, 2.560831, 10.199654], [9.269759, 5.799968, 10.199654], [6.286699, 3.216561, 7.0], [7.433862, 6.435941, 7.0], [5.563747, 7.065329, 8.599827], [7.789635, 13.490917, 7.505528], [8.5354, 9.615808, 7.0], [6.676691, 10.278123, 8.599827], [7.789635, 13.490917, 9.694126], [4.806575, 10.907511, 10.199654], [7.066683, 8.343861, 10.199654], [8.156815, 11.582997, 10.199654], [5.173754, 8.999591, 7.0], [6.320918, 12.21897, 7.0], [1.111969, 3.209976, 8.599827], [3.337857, 9.635564, 7.505528], [4.083622, 5.760455, 7.0], [2.224913, 6.42277, 8.599827], [3.337857, 9.635564, 9.694126], [0.354797, 7.052158, 10.199654], [2.614904, 4.488508, 10.199654], [3.705037, 7.727644, 10.199654], [0.721976, 5.144238, 7.0], [1.869139, 8.363617, 7.0], [4.450802, 12.848358, 8.599827], [-1.113921, 5.780211, 7.505528], [-0.368156, 1.905103, 7.0], [13.354358, 2.567417, 8.599827], [-1.113921, 5.780211, 9.694126], [11.484242, 3.196805, 10.199654], [13.744349, 0.633155, 10.199654], [-0.746742, 3.872291, 10.199654], [11.851421, 1.288885, 7.0], [-2.582639, 4.508264, 7.0], [-0.000976, 8.993005, 8.599827], [10.015524, 1.924858, 7.505528], [2.970678, 11.543485, 7.0], [1.111969, 12.205799, 8.599827], [10.015524, 1.924858, 9.694126], [-0.758147, 12.835187, 10.199654], [1.50196, 10.271537, 10.199654], [10.382703, 0.016938, 10.199654], [-0.390968, 10.927267, 7.0], [8.546806, 0.652912, 7.0], [11.128469, 5.137652, 8.599827], [-2.226865, 11.56324, 7.505528], [-1.4811, 7.688132, 7.0], [-3.33981, 8.350446, 8.599827], [-2.226865, 11.56324, 9.694126], [10.371298, 8.979834, 10.199654], [-2.949818, 6.416184, 10.199654], [-1.859686, 9.65532, 10.199654], [10.738477, 7.071914, 7.0], [-3.695583, 10.291294, 7.0], [-5.565698, 10.920682, 8.599827], [4.450802, 3.852535, 7.505528], [-2.594045, 13.471161, 7.0], [3.337857, 0.639741, 8.599827], [4.450802, 3.852535, 9.694126], [1.467741, 1.269128, 10.199654], [-4.062763, 12.199214, 10.199654], [4.817981, 1.944615, 10.199654], [-5.955691, 12.854944, 7.0], [2.982084, 2.580588, 7.0], [11.790901, 0.643464, 17.282707], [13.020998, 2.30059, 15.487181], [11.790901, 0.643464, 13.691654], [9.330708, 6.325037, 17.282707], [10.560805, 7.982162, 15.487181], [9.330708, 6.325037, 13.691654], [8.920676, 2.774054, 17.282707], [10.150773, 4.431179, 15.487181], [8.920676, 2.774054, 13.691654], [0.720033, 12.716806, 17.282707], [9.74074, 0.880197, 15.487181], [0.720033, 12.716806, 13.691654], [6.460483, 8.455627, 17.282707], [7.69058, 10.112752, 15.487181], [6.460483, 8.455627, 13.691654], [6.050451, 4.904644, 17.282707], [7.280547, 6.561769, 15.487181], [6.050451, 4.904644, 13.691654], [5.640419, 1.353661, 17.282707], [6.870515, 3.010786, 15.487181], [5.640419, 1.353661, 13.691654], [3.590258, 10.586216, 17.282707], [4.820354, 12.243342, 15.487181], [3.590258, 10.586216, 13.691654], [3.180226, 7.035234, 17.282707], [4.410322, 8.692359, 15.487181], [3.180226, 7.035234, 13.691654], [2.770193, 3.484251, 17.282707], [4.00029, 5.141376, 15.487181], [2.770193, 3.484251, 13.691654], [-5.43045, 13.427003, 17.282707], [3.590258, 1.590393, 15.487181], [-5.43045, 13.427003, 13.691654], [0.31, 9.165823, 17.282707], [1.540097, 10.822949, 15.487181], [0.31, 9.165823, 13.691654], [-0.100032, 5.61484, 17.282707], [1.130065, 7.271966, 15.487181], [-0.100032, 5.61484, 13.691654], [-0.510064, 2.063858, 17.282707], [0.720032, 3.720983, 15.487181], [-0.510064, 2.063858, 13.691654], [6.870515, 12.00661, 17.282707], [0.31, 0.17, 15.487181], [6.870515, 12.00661, 13.691654], [-2.560225, 11.296413, 17.282707], [-1.330128, 12.953538, 15.487181], [-2.560225, 11.296413, 13.691654], [-2.970257, 7.74543, 17.282707], [-1.740161, 9.402556, 15.487181], [-2.970257, 7.74543, 13.691654], [12.200934, 4.194447, 17.282707], [-2.150193, 5.851573, 15.487181], [12.200934, 4.194447, 13.691654], [9.740741, 9.87602, 17.282707], [-4.610386, 11.533145, 15.487181], [9.740741, 9.87602, 13.691654]]}, "relaxed": {"symbols": ["Zn", "P", "S", "Zn", "P", "S", "S", "S", "S", "S", "Zn", "P", "S", "Zn", "P", "S", "S", "S", "S", "S", "Zn", "P", "S", "Zn", "P", "S", "S", "S", "S", "S", "Zn", "P", "S", "Zn", "P", "S", "S", "S", "S", "S", "Zn", "P", "S", "Zn", "P", "S", "S", "S", "S", "S", "Zn", "P", "S", "Zn", "P", "S", "S", "S", "S", "S", "Zn", "P", "S", "Zn", "P", "S", "S", "S", "S", "S", "Te", "Mo", "Te", "Te", "Mo", "Te", "Te", "Mo", "Te", "Te", "Mo", "Te", "Te", "Mo", "Te", "Te", "Mo", "Te", "Te", "Mo", "Te", "Te", "Mo", "Te", "Te", "Mo", "Te", "Te", "Mo", "Te", "Te", "Mo", "Te", "Te", "Mo", "Te", "Te", "Mo", "Te", "Te", "Mo", "Te", "Te", "Mo", "Te", "Te", "Mo", "Te", "Te", "Mo", "Te", "Te", "Mo", "Te", "Te", "Mo", "Te"], "cell": [[15.581223, 0.0, 0.0], [-7.790611, 13.493735, 0.0], [0.0, 0.0, 24.482216]], "positions": [[6.67839, 1.2814, 8.592045], [8.905097, 7.706414, 7.520957], [9.648182, 3.840237, 7.004976], [7.789693, 4.495652, 8.586809], [8.90653, 7.703642, 9.710917], [5.928274, 5.140514, 10.198893], [8.155465, 2.563167, 10.204223], [9.272252, 5.776365, 10.20042], [6.294619, 3.212863, 7.00472], [7.427409, 6.431375, 7.000943], [5.562915, 7.065166, 8.587257], [7.79029, 13.49156, 7.528831], [8.53507, 9.625856, 7.008441], [6.675859, 10.277579, 8.591223], [7.790596, 13.49157, 9.721567], [4.825796, 10.921194, 10.213769], [7.060076, 8.34676, 10.209716], [8.166554, 11.567419, 10.215787], [5.182769, 8.997948, 7.004833], [6.314677, 12.213857, 7.008626], [1.110762, 3.208315, 8.593189], [3.338811, 9.638447, 7.527047], [4.080587, 5.771217, 7.0], [2.225581, 6.421241, 8.592288], [3.341031, 9.640702, 9.718594], [0.367466, 7.066366, 10.21927], [2.599052, 4.504303, 10.209675], [3.715457, 7.720565, 10.21318], [0.731022, 5.140879, 7.008129], [1.861917, 8.359248, 7.01229], [4.451373, 12.847223, 8.59427], [-1.112942, 5.780567, 7.529384], [-0.371084, 1.91481, 7.01049], [13.354291, 2.566376, 8.596796], [-1.111956, 5.779457, 9.721888], [11.488921, 3.200765, 10.223972], [13.73133, 0.636021, 10.22693], [-0.74392, 3.858183, 10.2262], [11.861864, 1.285467, 7.011827], [-2.588782, 4.501154, 7.011078], [-0.002468, 8.990877, 8.600808], [10.014253, 1.923214, 7.525458], [2.968238, 11.555225, 7.007166], [1.111502, 12.20569, 8.598838], [10.010925, 1.922224, 9.716985], [-0.753855, 12.84582, 10.226897], [1.493005, 10.280595, 10.227111], [10.379295, 0.001164, 10.220234], [-0.381293, 10.92442, 7.013546], [8.540349, 0.644244, 7.004416], [11.128847, 5.137704, 8.590485], [-2.227005, 11.562884, 7.531339], [-1.483529, 7.697438, 7.010613], [-3.340863, 8.34821, 8.596505], [-2.229133, 11.562006, 9.724442], [10.388521, 8.97926, 10.215803], [-2.962747, 6.41434, 10.220015], [-1.856479, 9.639966, 10.226593], [10.750477, 7.069204, 7.002355], [-3.702593, 10.285236, 7.010012], [-5.565863, 10.92222, 8.59405], [4.449508, 3.854449, 7.520246], [-2.595837, 13.4805, 7.012019], [3.336532, 0.638598, 8.595356], [4.447235, 3.856929, 9.710309], [1.477597, 1.282836, 10.220953], [-4.079153, 12.203116, 10.224739], [4.812753, 1.937574, 10.217579], [-5.945845, 12.853781, 7.008671], [2.973583, 2.573894, 7.006477], [11.793138, 0.643424, 17.477402], [13.022375, 2.301772, 15.691687], [11.792721, 0.645516, 13.905651], [9.332371, 6.326946, 17.481023], [10.561897, 7.98858, 15.697659], [9.330914, 6.334147, 13.919841], [8.92432, 2.773341, 17.47999], [10.154985, 4.434043, 15.696832], [8.929135, 2.775422, 13.916002], [0.721267, 12.715877, 17.479313], [9.744369, 0.877874, 15.695038], [0.723247, 12.715311, 13.906151], [6.458475, 8.457909, 17.481648], [7.687868, 10.115486, 15.695805], [6.452482, 8.456177, 13.917862], [6.050426, 4.902894, 17.482216], [7.279221, 6.563812, 15.701089], [6.05217, 4.901203, 13.922161], [5.641922, 1.351209, 17.48022], [6.874313, 3.007498, 15.698657], [5.648056, 1.348648, 13.911567], [3.587963, 10.586854, 17.478041], [4.818074, 12.243232, 15.69165], [3.582564, 10.581682, 13.909817], [3.177152, 7.033349, 17.480726], [4.405095, 8.690251, 15.697963], [3.175494, 7.027749, 13.914085], [2.768338, 3.480651, 17.479042], [3.998359, 5.13746, 15.699227], [2.773625, 3.476275, 13.911836], [-5.431426, 13.426435, 17.477617], [3.592939, 1.586203, 15.694978], [-5.428557, 13.425122, 13.905869], [0.308796, 9.165056, 17.478625], [1.536717, 10.821084, 15.694075], [0.306955, 9.163935, 13.90456], [-0.101036, 5.612993, 17.477831], [1.126519, 7.270758, 15.694461], [-0.102302, 5.613825, 13.907279], [-0.51014, 2.063189, 17.476549], [0.719157, 3.718579, 15.691741], [-0.509764, 2.063393, 13.903792], [6.868677, 12.00867, 17.477272], [0.309575, 0.170205, 15.691224], [6.865427, 12.007177, 13.907047], [-2.560248, 11.296126, 17.477676], [-1.326294, 12.951774, 15.695119], [-2.557461, 11.297314, 13.9072], [-2.969154, 7.747063, 17.479231], [-1.739523, 9.403288, 15.693758], [-2.971266, 7.752201, 13.907892], [12.203195, 4.194848, 17.478639], [-2.150774, 5.854414, 15.694098], [12.204314, 4.20059, 13.908268], [9.739842, 9.879217, 17.479771], [-4.610319, 11.534763, 15.693292], [9.736763, 9.881414, 13.910411]]}}, "notes_on_the_results": {"warnings": ["One barrier is too near zero for this method to settle the type of alignment.", "ZnPS₃ isn't polar when free, but distorts in the stack. By our DFT code's single point on that sheet alone, the vacuum level then rises by 0.06 eV across it (4% of the smaller gap), from the first sheet's side to the second's. The dipole and the barriers leave that step out."]}, "run_times": ["single point in r²SCAN+rVV10, in our DFT code, 3 runs (57 to 127 atoms): 23 to 118 s each on 16 vCPUs (AMD EPYC, Intel Xeon)."]}